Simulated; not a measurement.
{"series": "CH2CO* → CH2* + CO* on MnP-type RhSi(011)", "what_changes": "the layer that covers the face", "about": "These values are gathered from the members' own records, and the series may have further members that aren't given here. A pair of members is compared in the methods that have both. The methods disagree on it if two put it in opposite orders, each by more than any stated margin, and it's otherwise too close to tell if one is within that margin. Signs are counted likewise. A percentage is null where the mean size is within the margin. Agreement between methods doesn't show that they're right.", "quantities": [{"quantity": "the top above the free molecule, in eV", "methods_and_checks": ["Plane-wave PAW DFT. rev-vdW-DF2 made the structures and vibrations, from starts that learned potentials proposed, and r²SCAN+rVV10, optB88-vdW and RPBE are single points on those structures. optB88-vdW is close kin to rev-vdW-DF2, so their agreement shows little. RPBE has no dispersion, so it binds large fragments too weakly, to the slab and to each other. A star marks what is adsorbed. Energies are electronic, with no zero-point energy unless they say so. PET-MAD ran with D3 dispersion. A covered cell keeps its whole layer, and no barrier to getting through that is counted. Against 15 barriers of small molecules on Ru, Rh, Ir and NiAl, derived from measurements (three are those of functionals that match molecular beams, one of them RPBE), the mean absolute error was 0.41 eV (46% of the mean size) in rev-vdW-DF2, 0.50 (55%) in r²SCAN+rVV10, 0.35 (39%) in optB88-vdW and 0.16 (18%) in RPBE. On average rev-vdW-DF2 put the 7 from the gas 0.56 eV (77%) too low, the 5 splittings on the surface 0.29 eV (31%) too low and the 3 recombinations 0.28 eV (22%) too high. In rev-vdW-DF2, 29 differences between them of over 0.2 eV (0.87 on average) were 58% off, and 86% had the right sign. So rev-vdW-DF2 missed our pass mark (0.2 eV and 25%, with differences under 50% off and 85% right in sign). RPBE met it. Trends between faces are barely tested. No measured case had a halogen, a precursor or a large ligand, or was on Mo or a silicide. That check is of clean faces. Among spectators only two values were checked, water's binding among O on Ru and CO's barrier to burning among O on Rh (with 0.44 of a layer, against the measured 0.5), and the mean absolute error was 0.18 eV (20% of the mean size) in rev-vdW-DF2, 0.33 (37%) in r²SCAN+rVV10, 0.18 (21%) in optB88-vdW and 0.27 (30%) in RPBE. These are too few for a pass."], "members": [{"member": "none", "rev-vdW-DF2": -0.77, "r²SCAN+rVV10": -0.84, "optB88-vdW": -0.78, "RPBE": -0.15}, {"member": "Si*, 24 in the cell, or 15.2 a nm²", "note": "Its own record lists doubts.", "rev-vdW-DF2": -0.07, "r²SCAN+rVV10": -0.21, "optB88-vdW": -0.08, "RPBE": 0.44}], "agreement": {"margin": 0.05, "all methods but RPBE": {"on_each_member's_sign": {"agree": 2, "disagree": 0}, "on_each_pair's_order": {"agree": 1, "disagree": 0}}, "all methods": {"on_each_member's_sign": {"agree": 1, "disagree": 1}, "on_each_pair's_order": {"agree": 1, "disagree": 0}}, "r²SCAN+rVV10 against rev-vdW-DF2": {"on_each_member's_sign": {"agree": 2, "disagree": 0}, "on_each_pair's_order": {"agree": 1, "disagree": 0}, "mean_difference": -0.105, "mean_absolute_difference_as_percent_of_the_mean_size": 25.0, "mean_absolute_difference_in_changes_between_members_as_percent_of_their_mean_size": 10.0}, "optB88-vdW against rev-vdW-DF2": {"on_each_member's_sign": {"agree": 2, "disagree": 0}, "on_each_pair's_order": {"agree": 1, "disagree": 0}, "mean_difference": -0.01, "mean_absolute_difference_as_percent_of_the_mean_size": 2.4, "mean_absolute_difference_in_changes_between_members_as_percent_of_their_mean_size": 0.0}, "RPBE against rev-vdW-DF2": {"on_each_member's_sign": {"agree": 1, "disagree": 1}, "on_each_pair's_order": {"agree": 1, "disagree": 0}, "mean_difference": 0.565, "mean_absolute_difference_as_percent_of_the_mean_size": 134.5, "mean_absolute_difference_in_changes_between_members_as_percent_of_their_mean_size": 15.7}}}]}